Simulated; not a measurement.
{"formula": "La3CuSiS7", "space_group": "P6_3", "property": "Bader charges", "method": {"name": "r²SCAN, with Bader's analysis of the density", "program": "our DFT code", "known_error": "In our tests on over 100 crystals, our DFT code's and VASP's mean charges of an element differed by 0.01 e in the median, and by about 0.3 e at most, in perchlorates, where our DFT code's match a calculation with all the electrons."}, "notes": ["Sites are numbered by element in the order of the structure's list, and are given only where an element's atoms differ by 0.05 e or more.", "A Bader charge is not an oxidation state: in a salt it's usually smaller, and in an alloy it also counts how the atoms share the space.", "Our own script averages the atoms' charges, and gives any maximum of the density on a bond between two like atoms of a non-metal or metalloid to those atoms.", "The remaining notes are on the crystal's structure and ground state.", "r²SCAN puts Cu's and Ag's filled d levels too high, so such a compound's gap is typically 0.6 to 1.1 eV too narrow, and can close."], "values": {"mean_charges_e": {"La": 1.94, "Cu": 0.4, "Si": 2.71, "S": -1.28}, "charges_of_unlike_sites_e": {"S1": -1.39, "S2": -1.17, "S3": -1.35}, "mean_basin_volumes_Å3": {"La": 20.8, "Cu": 13.2, "Si": 5.5, "S": 27.3}}, "structure": {"cell": {"a": 10.358, "c": 5.851}, "sites": [["La", "6c", 0.1233, 0.3568, 0], ["Cu", "2a", 0, 0, 0.0223], ["Si", "2b", "1/3", "2/3", 0.4138], ["S", "2b", "1/3", "2/3", 0.7732], ["S", "6c", 0.0843, 0.2466, 0.5135], ["S", "6c", 0.1161, 0.5899, 0.2752]], "relaxed_in": "r²SCAN", "starting_structure": "a calculated one from the Materials Project"}, "ground_state": {"method": "r²SCAN", "program": "our DFT code", "energy_above_hull_meV_per_atom": 0, "magnetic_order": "none"}, "run_times": {"this_property": ["Our DFT code, r²SCAN single point with Bader charges (24 atoms, 112 k-points): 22 s on 16 vCPUs (AMD EPYC)."]}}